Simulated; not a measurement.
{"formula": "Ba3Ta2S7", "space_group": "I4/mmm", "property": "Bader charges", "method": {"name": "r²SCAN+rVV10, with Bader's analysis of the density", "program": "our DFT code", "known_error": "In our tests on over 100 crystals, our DFT code's and VASP's mean charges of an element differed by 0.01 e in the median, and by about 0.3 e at most, in perchlorates, where our DFT code's match a calculation with all the electrons."}, "notes": ["Sites are numbered by element in the order of the structure's list, and are given only where an element's atoms differ by 0.05 e or more.", "A Bader charge is not an oxidation state: in a salt it's usually smaller, and in an alloy it also counts how the atoms share the space.", "Our own script averages the atoms' charges, and gives any maximum of the density on a bond between two like atoms of a non-metal or metalloid to those atoms.", "Electrons between the atoms, as in an electride, count as an atom's unless the density has a maximum there.", "The values leave out spin–orbit coupling."], "values": {"mean_charges_e": {"Ba": 1.51, "Ta": 2.04, "S": -1.23}, "charges_of_unlike_sites_e": {"S1": -1.2, "S2": -1.31, "S3": -1.2}, "mean_basin_volumes_Å3": {"Ba": 26.3, "Ta": 12.2, "S": 27.1}}, "structure": {"cell": {"a": 4.808, "c": 25.351}, "sites": [["Ba", "2a", 0, 0, 0], ["Ba", "4e", 0, 0, 0.1832], ["Ta", "4e", 0, 0, 0.4044], ["S", "2b", 0, 0, 0.5], ["S", "4e", 0, 0, 0.3048], ["S", "8g", 0, 0.5, 0.0954]], "relaxed_in": "r²SCAN+rVV10", "starting_structure": "a calculated one from the Alexandria database"}, "ground_state": {"method": "r²SCAN+rVV10", "program": "our DFT code", "energy_above_hull_meV_per_atom": 30, "magnetic_order": "none"}, "run_times": {"this_property": ["Our DFT code, r²SCAN+rVV10 single point with Bader charges (12 atoms, 288 k-points): 31 s on 4 vCPUs (AMD EPYC)."]}}